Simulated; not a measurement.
{"formula": "BaSrH2Se", "space_group": "Cmcm", "property": "relaxed structure and formation energy", "method": {"name": "r²SCAN", "program": "dft", "known_error": "On compounds other than oxides and halides in our tests, it missed measured formation enthalpies by 0.06 eV per atom and volumes by 1.6% on average. Its competing phases and elements may have used any of our builds. Put on one zero, their energies agreed within 0.13 meV per atom in nine of ten, but about one magnetic run in fifty ended in another state."}, "notes": ["A learned potential took the relaxation's first steps, and DFT finished it. No distortion of lower symmetry was looked for, except any that an order of spins or orbitals brings, so the crystal may be unstable against one.", "The hull is built from a list of measured and predicted phases of these elements, in the same method. Most of those were relaxed by a learned potential and then loosely by DFT, which in a few left the potential's cell as it was.", "The formation energy leaves out zero-point energy, which matters with so much hydrogen.", "Our list of phases has no other structure of this formula, so none was compared.", "The gap in r²SCAN is typically 20 to 30% too narrow, by our tests."], "structure": {"cell": {"a": 4.3, "b": 13.315, "c": 8.32}, "sites": [["Ba", "4c", 0, 0.2621, 0.25], ["Sr", "4a", 0, 0, 0], ["H", "8f", 0, 0.1784, 0.5668], ["Se", "4c", 0, 0.5512, 0.25]], "relaxed_in": "r²SCAN", "before_relaxation": {"source": "a calculated one from the Alexandria database", "space_group": "Cmcm", "cell": {"a": 4.309, "b": 13.357, "c": 8.318}, "sites": [["Ba", "4c", 0, 0.2625, 0.25], ["Sr", "4a", 0, 0, 0], ["H", "8f", 0, 0.1785, 0.5662], ["Se", "4c", 0, 0.5513, 0.25]]}}, "values": {"formation_energy_eV_per_atom": -1.313, "energy_above_hull_meV_per_atom": 39, "cohesive_energy_eV_per_atom": 3.52, "band_gap_eV": 2.94, "gap_is_direct": true, "least_direct_gap_eV": 2.94, "density_g_per_cm3": 4.27, "volume_Å3_per_atom": 23.82, "magnetic_order": "none", "dimensions_of_bonding": 3, "is_polar": false, "nearest_neighbours_Å": {"Sr–H": 2.44, "Ba–H": 2.75, "Sr–Se": 3.07}, "neighbours": {"Ba": "6 H (4 at 2.75 and 2 at 2.86 Å) and 3 Se (2 at 3.54 and 1 at 3.85 Å)", "Sr": "2 H at 2.44 Å (180° apart) and 4 Se at 3.07 Å [SrH₂Se₄ octahedron, angles 86 to 94°]", "H": "1 Sr at 2.44 Å and 3 Ba (2 at 2.75 and 1 at 2.86 Å)", "Se": "4 Sr at 3.07 Å and 3 Ba (2 at 3.54 and 1 at 3.85 Å)"}, "lowest_mixture_of_other_formulas": [{"formula": "SrH2", "space_group": "Pnma", "share_of_atoms": 0.6, "formation_energy_eV_per_atom": -0.661, "structure_is_from": "the Materials Project"}, {"formula": "BaSe", "space_group": "Fm-3m", "share_of_atoms": 0.4, "formation_energy_eV_per_atom": -2.389, "structure_is_from": "the Materials Project"}], "energy_above_that_mixture_meV_per_atom": 39}, "notes_on_the_results": {"notes": ["Through its 6 H and 3 Se, Ba shares faces with 2 Ba and 2 Sr, edges with 4 Ba and 4 Sr, and corners with 4 Ba and 4 Sr. Through its 2 H and 4 Se, Sr shares faces with 2 Ba, edges with 4 Ba and 4 Sr, and corners with 4 Ba and 4 Sr (Sr–Se–Sr 154°).", "The formation energy is relative to bcc Ba, fcc Sr (ferromagnetic in r²SCAN, unlike the real metal; the moments lower that metal by about 8 meV per Sr atom), H₂ molecules and trigonal Se.", "No moments survive from a start with parallel spins.", "The band gap is direct, at the zone-boundary point k = (0, 1, 0). Here k is in the reciprocal axes of the conventional cell."]}, "run_times": {"relaxation_and_ground_state": ["The learned potential PET-MAD, first guess at the structure, which DFT may not use (10 atoms): 15 s on 4 vCPUs (AMD EPYC).", "r²SCAN single point, 2 runs (10 atoms): 15 s (162 k-points) and 18 s (48 k-points, spin-polarised) on 4 vCPUs (Intel Xeon).", "r²SCAN relaxation (10 atoms, 48 k-points, 5 steps): 19 s on 4 vCPUs (Intel Xeon).", "r²SCAN single point with band energies, 2 runs (10 atoms, 48 k-points): 11 s (bands at 4 k-points) and 24 s (bands at 72 k-points) on 4 vCPUs (Intel Xeon).", "Together these used 6.8 vCPU-minutes."]}}